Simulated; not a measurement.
{"formula": "Ca2Au3", "space_group": "Cmcm", "property": "orbital make-up of the electronic states", "method": {"name": "r²SCAN, with Löwdin's projections of the states", "program": "our DFT code", "known_error": "In our tests on 61 crystals, our DFT code and VASP agreed within 0.05 eV on a centre and 1 point on a share nine times in ten, but another choice of orbitals often changes a share by 10 to 60% of itself, and typically moves a centre by 0.1 eV, or by 0.3 for an early metal's d and 0.7 for a metal's p."}, "notes": ["Our DFT code projects the states on free atoms' orbitals, made orthogonal by Löwdin's method, and our own script averages over energy, so counts and shares are approximate.", "A shell's centre is the mean energy of the middle 80% of its filled states, over all its element's atoms, and its marks are the means around their 10% and 90% points. Its count includes its share of the bonds, so a formally empty shell has one too.", "Energies are from the Fermi level, and states are counted down to −12 eV. A shell may have gaps between its marks, so its centre is a mean and needn't be a level. Weight in a distant band can pull a mark far out, and the centre too.", "Densities of states are of both spins, and are converged to about 5%, except beside narrow peaks and in dips. Those at the Fermi level are averaged over about 0.1 eV, so beside a steep edge they take in its tail.", "The empty d shell of Ca is projected on for the shares, and not for the counts.", "The d shell of Ca is wide enough to take in part of the neighbours' states, so its weight at the Fermi level can be too high.", "These states are calculated without spin–orbit coupling, which would split Au 5d."], "caution": "Some of these results are doubtful; see the notes after them.", "values": {"filled_shells": {"Au 5d": {"electrons_per_atom": 9.8, "centre_eV": -4.57, "lower_mark_eV": -5.7, "upper_mark_eV": -3.3}}, "states_at_the_fermi_level_per_eV_per_atom": 0.37, "mean_states_per_eV_per_atom_in_ranges_from_the_fermi_level": {"−1.5 to 0 eV": 0.28, "−0.3 to 0 eV": 0.38, "0 to 0.3 eV": 0.4, "0 to 1.5 eV": 0.52}, "shares_at_the_fermi_level_percent": {"Ca 3d": 34, "Au 5d": 7, "the rest": 59}, "states_at_the_fermi_level_per_eV_per_atom_of_its_element": {"Ca 3d": 0.32, "Au 5d": 0.042}}, "structure": {"cell": {"a": 3.79, "b": 28.437, "c": 4.454}, "sites": [["Ca", "4c", 0, 0.0711, 0.25], ["Ca", "4c", 0, 0.7932, 0.25], ["Au", "4c", 0, 0.3781, 0.25], ["Au", "4c", 0, 0.473, 0.25], ["Au", "4c", 0, 0.6831, 0.25]], "relaxed_in": "r²SCAN", "starting_structure": "a calculated one from the Alexandria database"}, "ground_state": {"method": "r²SCAN", "program": "our DFT code", "energy_above_hull_meV_per_atom": 29, "magnetic_order": "none"}, "notes_on_the_results": {"notes": ["Within 1.5 eV of the Fermi level the density of states, per eV and atom and averaged over about 0.1 eV, is highest (0.61) at +1.00 eV. Within 1.5 eV of the Fermi level it is lowest (0.19) at −1.00 eV.", "The rest of the states lies in shells that aren't named, such as most elements' outer s, or in no orbital, as between the atoms. At the Fermi level it is so large that the named shells are a poor description. Most metals' empty p shells aren't projected on, so their neighbours' counts and shares take in part of that weight.", "The remaining notes are on the crystal's structure and ground state.", "Another structure of this formula, one from Alexandria in space group Immm, lies 17 meV per atom below the crystal."]}, "run_times": {"this_property": ["Our DFT code, r²SCAN single point with density of states, 2 runs (10 atoms, 800 k-points, 4,860-point k-mesh for the density of states): 2.3 to 2.6 min each on 16 vCPUs (Intel Xeon).", "Of these, the runs added for the analysis of the shells (methods run: r²SCAN) used 36 vCPU-minutes.", "Of these, the runs added for the analysis of the Fermi level (methods run: r²SCAN) used 42 vCPU-minutes.", "A calculation may also rest on runs that weren't added for it."]}}